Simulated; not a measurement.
{"formula": "ZrIrSi", "space_group": "Pnma", "property": "optical response and colour of a metal", "method": {"name": "r²SCAN", "program": "dft", "known_error": "In our tests on 21 metals, its reflectance near 633 nm missed the measured one by 4 percentage points in the median, but by 19 to 28 in copper, TiN and AuAl₂, and in an earlier test by 38 in VN."}, "notes": ["The spectrum is that of independent particles, without local fields or spin–orbit coupling. The free electrons' damping isn't calculated, but taken as 0.1 eV. The transitions between bands are smeared by 0.1 eV, and their lifetimes, which would smooth peaks and dips, are left out.", "A reflectance is a flat surface's at normal incidence, and the colour is that of its mirror reflection in daylight. They and ε are means over polarisations. The film is free-standing and has that mean ε, and the sunlight is AM1.5G. The sphere is far smaller than the wavelength, and a value for a range is a mean over photon energy.", "The lowest plasmon is taken as the first energy at which ε₁ rises through zero with an ε₂ under 2, or under 5 if that zero is sharp. The strongest peak of energy loss can lie far higher. Over 8 eV ε₁ often grazes zero, so the plasmon can be many eV wide, and another zero could have counted. Its energy hasn't been tested against measurement."], "structure": {"cell": {"a": 6.569, "b": 3.961, "c": 7.395}, "sites": [["Zr", "4c", 0.0172, 0.25, 0.1825], ["Ir", "4c", 0.1509, 0.25, 0.5662], ["Si", "4c", 0.2794, 0.25, 0.8827]], "relaxed_in": "r²SCAN", "starting_structure": "a calculated one from the Materials Project"}, "values": {"unscreened_plasma_energy_of_free_electrons_eV": 2.91, "least_unscreened_plasma_energy_over_polarisations_eV": 2.43, "polarisation_of_plasmon_and_onset": "along c", "lowest_plasmon_eV": 21.1, "interband_onset_eV": null, "reflectance_percent": {"450 nm": 46, "550 nm": 48, "633 nm": 51, "650 nm": 52}, "permittivity_at_633_nm": {"ε1": 8.1, "ε2": 22}, "interband_ε2": {"0.5 eV": 28, "0.75 eV": 14, "1 eV": 12, "1.25 eV": 20, "1.5 eV": 24, "2 eV": 21, "3 eV": 15, "5 eV": 10}, "colour_CIELAB": {"L*": 75, "a*": 2, "b*": 3, "C*": 4}, "sunlight_absorbed_by_an_opaque_piece_percent": 50, "daylight_through_a_10_nm_film_percent": 23, "width_of_hyperbolic_range_eV": 0.0, "absorption_of_a_small_sphere_in_water_um2_per_um3": {"400 to 700 nm": 11, "700 to 1350 nm": 3.5}, "mean_interband_ε2_from_800_to_2500_nm": 18}, "ground_state": {"method": "r²SCAN", "program": "dft", "energy_above_hull_meV_per_atom": 0, "magnetic_order": "none"}, "notes_on_the_results": {"notes": ["The free electrons' plasma energy is 2.91 eV (2.4 along a, 2.9 along b and 3.3 along c). The plasmon is given for light polarised along c, where the crystal conducts best. That polarisation's ε₁ first rises through zero at 0.88 eV, but with an ε₂ of 12 that is too damped to count as a plasmon. The lowest zero that is sharp, or has little loss, is the plasmon at 21.10 eV.", "Up to 8 eV, the mean ε₂ of the transitions between bands has a local peak of 24 at 1.6 eV. For light polarised along c, the ε₂ of the transitions between bands is already over 1 at 0.3 eV, the lowest energy that is looked at, so no onset is given. A clear window, in which it stays under 1 just above the plasmon, is looked for only where the plasmon lies under 5 eV.", "At 633 nm, depending on the polarisation, it reflects 56% along a, 49% along b and 50% along c, a contrast of 8 points by the unrounded values.", "The absorption of a small sphere of it in water has no strong, clear peak between 0.5 and 5 eV, but rises to 37 μm² per μm³ by 5 eV. The sphere's plasmon needs ε₁ near −3.5 and a small ε₂.", "From 6.30 eV to 7.00 eV, ε₁ is negative for one polarisation and positive for another, and that is the widest of several such stretches. But to count as hyperbolic it has to be larger in size than ε₂ in both, and no such range is 0.05 eV wide. Within that stretch it comes nearest at 6.83 eV, where ε is −0.88 + 10i along a, −0.48 + 10i along b and 0.84 + 9.4i along c."]}, "run_times": {"this_property": ["r²SCAN single point with independent-particle optics (12 atoms, 320 k-points, 98 empty bands): 43 min on 4 vCPUs (AMD EPYC)."]}}